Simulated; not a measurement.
{"formula": "K2NaAgCl4", "space_group": "Imma", "property": "effective masses", "method": {"name": "r²SCAN+rVV10 without spin–orbit coupling or phonons, as the bare bands' conductivity masses, averaged over each edge's carriers at 300 K", "program": "The DFT code and BoltzTraP2 26.3.1", "known_error": "We have no test on bands as narrow as its holes', whose masses depend strongly on the functional, and whose real carriers often hop as small polarons, while in our tests the electrons' masses of 12 semiconductors were 8% off HSE06's."}, "notes": ["A carrier's mass is the harmonic mean over directions.", "The distance to the next band is the least at one k-point, among the states within 0.1 eV of the edge.", "Coordinates of k are in the reciprocal axes of the conventional cell.", "The remaining notes are on the crystal's structure and ground state.", "r²SCAN+rVV10 puts Cu's and Ag's filled d levels too high, so such a compound's gap is typically 1 to 2 eV too narrow, and can close."], "structure": {"cell": {"a": 8.211, "b": 8.364, "c": 11.745}, "sites": [["K", "4a", 0, 0, 0], ["K", "4c", 0.25, 0.25, 0.25], ["Na", "4d", 0.25, 0.25, 0.75], ["Ag", "4b", 0, 0, 0.5], ["Cl", "8h", 0, 0.0196, 0.74], ["Cl", "8i", 0.2278, 0.25, 0.5096]], "relaxed_in": "r²SCAN+rVV10", "starting_structure": "a calculated one from the Alexandria database"}, "values": {"electron_mass_mₑ": 0.43, "electron_masses_by_direction_mₑ": {"along b": 0.41, "along c": 0.44, "along a": 0.45}, "electron_density_of_states_mass_mₑ": 0.43, "effective_density_of_conduction_states_at_300_K_per_cm3": 7e+18, "conduction_bottom_at": "Γ", "distance_to_the_next_conduction_band_eV": 1.49, "hole_mass_mₑ": 3.9, "hole_masses_by_direction_mₑ": {"along b": 1.8, "along a": 6.0, "along c": 39}, "hole_density_of_states_mass_mₑ": 6.5, "effective_density_of_valence_states_at_300_K_per_cm3": 4.1e+20, "valence_top_at": "zone-boundary point k = (0.5, 0, 0.5)", "distance_to_the_next_valence_band_eV": 0.01}, "ground_state": {"method": "r²SCAN+rVV10", "program": "dft", "energy_above_hull_meV_per_atom": 27, "magnetic_order": "none"}, "run_times": {"this_property": ["r²SCAN+rVV10 single point with band energies, 6 runs (16 atoms, 3×3×3 k-mesh): from 12 s (bands at 27 k-points) to 35 s (bands at 215 k-points) on 16 vCPUs, summing to 2.2 min.", "BoltzTraP2, band interpolation and Boltzmann transport (16 atoms, 5 bands, 414 irreducible k-points): 8 s on 4 vCPUs (AMD EPYC).", "Together these used 37 vCPU-minutes."]}}